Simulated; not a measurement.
{"formula": "GdYCF2", "space_group": "P3m1", "property": "band gap", "method": {"name": "HSE06, without phonons or spin–orbit coupling", "program": "dft", "known_error": "In our tests on 150 semiconductors to which it gave 1 to 4 eV, HSE06 missed the measured gap by 0.3 eV on average, and was up to about 1 eV too narrow in ionic ones."}, "notes": ["Whether the gap is direct is judged in the zone of the magnetic cell, which is twice as large as the crystal's primitive cell and folds its bands.", "HSE06 with spin–orbit coupling isn't set up here for magnets.", "The remaining notes are on the crystal's structure and ground state.", "r²SCAN can choose the wrong magnetic order, or give one to a crystal that really has none."], "structure": {"cell": {"a": 3.693, "c": 6.382}, "sites": [["Gd", "1a", 0, 0, 0], ["Y", "1b", "1/3", "2/3", 0.4287], ["C", "1c", "2/3", "1/3", 0.213], ["F", "1a", 0, 0, 0.5916], ["F", "1b", "1/3", "2/3", 0.8167]], "relaxed_in": "r²SCAN", "starting_structure": "a calculated one from the Open Quantum Materials Database"}, "values": {"band_gap_eV": 1.9, "gap_type": "indirect, but nearly direct", "least_direct_gap_eV": 1.93, "band_gap_with_spin_orbit_eV": null}, "ground_state": {"method": "r²SCAN", "program": "dft", "energy_above_hull_meV_per_atom": 1, "band_gap_eV": 1.4, "magnetic_order": "antiferromagnetic"}, "run_times": {"this_property": ["HSE06 single point with band energies (10 atoms, 54 k-points, bands at 9 k-points, spin-polarised): 1.9 min on 16 vCPUs (Intel Xeon).", "PBEsol+U single point (10 atoms, 18 k-points, spin-polarised): 9 s on 4 vCPUs (Intel Xeon).", "HSE06 single point (10 atoms, 54 k-points, spin-polarised): 37 s on 16 vCPUs (Intel Xeon).", "Together these used 41 vCPU-minutes."]}}